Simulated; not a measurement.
{"formula": "YbCdPb", "space_group": "P-62m", "property": "Bader charges", "method": {"name": "r²SCAN, with Bader's analysis of the density", "program": "our DFT code", "known_error": "In our tests on over 100 crystals, our DFT code's and VASP's mean charges of an element differed by 0.01 e in the median, and by about 0.3 e at most, in perchlorates, where our DFT code's match a calculation with all the electrons."}, "notes": ["Sites are numbered by element in the order of the structure's list, and are given only where an element's atoms differ by 0.05 e or more.", "A Bader charge is not an oxidation state: in a salt it's usually smaller, and in an alloy it also counts how the atoms share the space.", "Our own script averages the atoms' charges, and gives any maximum of the density on a bond between two like atoms of a non-metal or metalloid to those atoms.", "Electrons between the atoms, as in an electride, count as an atom's unless the density has a maximum there.", "The values leave out spin–orbit coupling.", "The remaining notes are on the crystal's structure and ground state.", "r²SCAN binds trivalent Yb too weakly, by about 0.6 eV for each Yb atom beyond its usual error, and divalent YbCl₂ by 0.4, in our tests against measurement. It also puts Yb's filled 4f levels too high, which narrows the gap of a compound of divalent Yb or closes it."], "caution": "The crystal's structure or ground state is in some doubt; see the notes after the results.", "values": {"mean_charges_e": {"Yb": 1.33, "Cd": -0.15, "Pb": -1.18}, "charges_of_unlike_sites_e": {"Pb1": -0.89, "Pb2": -1.32}, "mean_basin_volumes_Å3": {"Yb": 19.6, "Cd": 25.5, "Pb": 36.1}}, "structure": {"cell": {"a": 7.746, "c": 4.688}, "sites": [["Yb", "3f", 0.423, 0, 0], ["Cd", "3g", 0.7504, 0, 0.5], ["Pb", "1a", 0, 0, 0], ["Pb", "2d", "1/3", "2/3", 0.5]], "relaxed_in": "r²SCAN", "starting_structure": "a calculated one from the Materials Project"}, "ground_state": {"method": "r²SCAN", "program": "our DFT code", "energy_above_hull_meV_per_atom": 0, "magnetic_order": "none"}, "notes_on_the_results": {"notes": ["The remaining notes are on the crystal's structure and ground state.", "Spin–orbit coupling takes the ground state's density of states at the Fermi level from 0.32 to 0.73 per eV per atom. So large a change may come from a sharp peak, and is then unreliable."]}, "run_times": {"this_property": ["Our DFT code, r²SCAN single point with Bader charges (9 atoms, 539 k-points): 62 s on 4 vCPUs (AMD EPYC)."]}}